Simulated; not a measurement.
{"formula": "RbCuMnBr6", "space_group": "C2", "property": "magnetic ground state among collinear orders", "method": {"name": "r²SCAN+U+rVV10 (U = 3 eV on Cu and 1.7 eV on Mn)", "program": "dft", "known_error": "On oxides and halides with a U in our tests, it told rightly whether a magnet has a net moment or is an antiferromagnet in 158 of 184, missed measured ordered moments by 0.3 μB on average, and gave an order to 10 of 11 that really have none. Its competing phases and elements may have used any of our builds. Put on one zero, their energies agreed within 0.13 meV per atom in nine of ten, but about one magnetic run in fifty ended in another state."}, "notes": ["The moments are spins alone, and a site's is that within a sphere whose radius is about 0.4 of its atom's shortest bond.", "A label such as Br3 counts that element's sites, in the structure's order.", "In our tests on five chlorides and bromides, the gap in r²SCAN with a U was up to 1.5 eV too narrow.", "Where Cu is beyond divalent, the gap and the moments can be false: r²SCAN with a U gave both to LaCuO₃, whose films are paramagnetic metals (Wang et al., arXiv:2504.07369, 2025)."], "caution": "Some of these results are doubtful; see the notes after them.", "values": {"magnetic_order": "ferromagnetic", "kind_of_order_is_decided_in_this_method": false, "net_moment_μB_per_formula_unit": 5.0, "magnetisation_T": 0.2, "site_moments_μB": {"Cu": 0.48, "Mn": 4.02, "Br3": 0.09, "Br2": -0.05}, "list_of_orders": [{"order": "spins opposed in none of the Cu–Mn pairs at 3.71 Å, none at 3.98 Å and all of the Cu–Cu pairs at 7.54 Å", "energy_meV_per_magnetic_atom": 0.0}, {"order": "spins opposed in none of the Cu–Mn pairs at 3.71 Å, none at 3.98 Å and half of the Cu–Cu pairs at 7.54 Å", "energy_meV_per_magnetic_atom": 0.0}, {"order": "parallel spins", "energy_meV_per_magnetic_atom": 0}, {"order": "spins opposed in all of the Cu–Mn pairs at 3.71 Å, half at 3.98 Å and none of the Cu–Cu pairs at 7.54 Å", "energy_meV_per_magnetic_atom": 16.7}, {"order": "Cu opposed to Mn (spins opposed in all of the Cu–Mn pairs at 3.71 Å, all at 3.98 Å and none of the Cu–Cu pairs at 7.54 Å)", "energy_meV_per_magnetic_atom": 18.0}]}, "structure": {"cell": {"a": 7.206, "b": 10.79, "c": 7.543, "beta": 96.69}, "sites": [["Rb", "2a", 0, 0, 0], ["Cu", "2b", 0, 0.6937, 0.5], ["Mn", "2b", 0, 0.3495, 0.5], ["Br", "4c", 0.1195, 0.5253, 0.7002], ["Br", "4c", 0.1687, 0.2034, 0.7099], ["Br", "4c", 0.1831, 0.841, 0.6837]], "relaxed_in": "r²SCAN+U+rVV10 (U = 3 eV on Cu and 1.7 eV on Mn)", "starting_structure": "a calculated one from the Alexandria database"}, "ground_state": {"method": "r²SCAN+U+rVV10", "program": "dft", "energy_above_hull_meV_per_atom": 85}, "notes_on_the_results": {"notes": ["A second start reached a lower form with another magnetic state, so the kind of order isn't decided.", "By their coarse meshes of k-points, the list's energies can be several meV off.", "The crystal's relaxation began in space group P1 with 9 atoms in the primitive cell, and ended within 0.03 Å of the higher symmetry of space group C2.", "Started from a learned potential's guess instead, DFT relaxes the crystal into another form, with space group P1 and 28.95 Å³ per atom, which is 7 meV per atom lower, and which the energy above the hull doesn't count. That form is ferrimagnetic, with moments of up to 3.97 μB within atomic spheres.", "The magnetic order is undecided, since the lowest states are too close to rank with confidence. One of them has opposed spins and no net moment, and the values are for another.", "This is the lowest state found from 16 collinear starts. The list's distances and energies, per Cu or Mn atom, are from rougher runs with fewer k-points, on the structure relaxed from parallel spins. With the two compared states relaxed and with the full k-points, the best other state lies within 0.1 meV per Cu or Mn atom of it. The list leaves out further states, from +0.1 up.", "The electrons with a U may settle in several states, and this is the lowest that a search found in this cell."]}}